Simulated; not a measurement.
{"formula": "NiSb3(PO4)6", "space_group": "R3", "property": "effective masses", "method": {"name": "r²SCAN+U without spin–orbit coupling or phonons, as the bare bands' conductivity masses, averaged over each edge's carriers at 300 K", "program": "The DFT code and BoltzTraP2 26.3.1"}, "notes": ["A carrier's mass is the harmonic mean over directions.", "The distance to the next band is the least at one k-point, among the states within 0.1 eV of the edge.", "A density-of-states mass is that of one band with both spins which would hold as many carriers.", "The moments are held in their order, which a real crystal may have lost at 300 K. Another order, even of nearly the same energy, can halve or double a heavy mass.", "Values are capped at 50 mₑ. A heavier mass is only rough, and the interpolation's noise can make it far too light.", "These masses can depend strongly on the U, and with the same U two codes differed by a quarter in one of our tests. Real carriers in such a crystal may hop as small polarons, which are left out.", "Coordinates of k are in the reciprocal axes of the conventional cell.", "The remaining notes are on the crystal's structure and ground state.", "In our tests on oxides, the gap in r²SCAN with a U missed measured ones by 0.5 eV on average, and was about as often too wide as too narrow.", "r²SCAN+U can choose the wrong magnetic order, or give one to a crystal that really has none."], "caution": "Some of these results are doubtful; see the notes after them.", "structure": {"cell": {"a": 8.273, "c": 22.215}, "sites": [["Ni", "3a", 0, 0, 0.0037], ["Sb", "3a", 0, 0, 0.2138], ["Sb", "3a", 0, 0, 0.499], ["Sb", "3a", 0, 0, 0.708], ["P", "9b", 0.004, 0.2848, 0.104], ["P", "9b", 0.0025, 0.7127, 0.6079], ["O", "9b", 0.0835, 0.2213, 0.7583], ["O", "9b", 0, 0.8028, 0.5472], ["O", "9b", 0.0855, 0.2201, 0.0561], ["O", "9b", -0.0302, 0.8011, 0.268], ["O", "9b", 0.1429, 0.4613, 0.8325], ["O", "9b", 0.1976, 0.7532, 0.3236], ["O", "9b", 0.1968, 0.7566, 0.6222], ["O", "9b", 0.1306, 0.4974, 0.113]], "relaxed_in": "r²SCAN+U (U = 2.4 eV on Ni)", "starting_structure": "a calculated one from the Materials Project"}, "values": {"electron_mass_mₑ": "over 50", "electron_masses_by_direction_mₑ": {"in the ab plane": 38, "along c": "over 50"}, "electron_density_of_states_mass_mₑ": 9.5, "effective_density_of_conduction_states_at_300_K_per_cm3": 7.4e+20, "conduction_bottom_at": "zone-boundary point k = (0, 0, 1.5)", "distance_to_the_next_conduction_band_of_its_spin_eV": 1.69, "distance_to_the_conduction_bottom_of_the_other_spin_eV": 2.69, "hole_mass_mₑ": 24, "hole_masses_by_direction_mₑ": {"in the ab plane": 33, "along c": 16}, "hole_density_of_states_mass_mₑ": 18, "effective_density_of_valence_states_at_300_K_per_cm3": 1.9e+21, "valence_top_at": "Γ", "distance_to_the_next_valence_band_of_its_spin_eV": 0.0, "distance_to_the_valence_top_of_the_other_spin_eV": 0.01}, "ground_state": {"method": "r²SCAN+U", "program": "dft", "energy_above_hull_meV_per_atom": 13, "magnetic_order": "ferromagnetic", "kind_of_order_is_decided_in_this_method": false}, "notes_on_the_results": {"notes": ["The conduction band comes within 0.02 eV of its bottom at a point near k = (0, 0, 0.53) too.", "Electrons, whose edge lies at the zone-boundary point k = (0, 0, 1.5): 38.4 mₑ in the ab plane and 2300 along c, with a harmonic mean of 57. Their band comes within 0.02 eV of that edge at a point near k = (0, 0, 0.53), where the gap counts as direct. Their density-of-states mass, that of one band with both spins which would hold as many carriers as all their valleys do, is 9.55 mₑ. At the edge's own wavevector, the next band of its spin lies 1.77 eV higher. Among the states within 0.1 eV of the edge, that vertical distance falls to about 1.69 eV. The other spin's edge lies about 2.69 eV higher.", "The valence band comes within 0.02 eV of its top at a point near k = (0, 0, 0.53) too.", "Two bands of one spin meet at the valence top, to within 5 meV.", "The gap of these bands, 1.05 eV, is well under HSE06's, 2.49, but HSE06 can overstate the gaps of such compounds, so either may be the nearer.", "The remaining notes are on the crystal's structure and ground state.", "The crystal's relaxation moved far from the starting structure.", "The magnetic order is undecided, since the lowest states are too close to rank with confidence. The spins lie 8.3 Å or more apart and hardly couple, so they would be paramagnetic at all but the lowest temperatures."], "on_the_method": {"known_error": "We have no test on magnets or on bands as narrow as its electrons' and holes', whose masses depend strongly on the functional and the U, and whose real carriers often hop as small polarons."}}, "run_times": {"this_property": ["r²SCAN+U single point with band energies, 6 runs (34 atoms, 98 k-points, spin-polarised): from 31 s (bands at 6 k-points) to 4.9 min (bands at 320 k-points) on 16 vCPUs (AMD EPYC), summing to 14 min.", "BoltzTraP2, band interpolation and Boltzmann transport (34 atoms, 13 bands, 128 irreducible k-points): 7 s on 4 vCPUs (AMD EPYC).", "Together these used 3.6 vCPU-hours."]}}